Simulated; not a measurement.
{"formula": "Ag2MgFeF7", "space_group": "Imma", "property": "altermagnetism and spin splitting", "method": {"name": "r²SCAN+U (U = 2.5 eV on Fe)", "program": "dft", "known_error": "Its classing of a given order agreed with a second analysis for all 137 antiferromagnets in our tests, and r²SCAN overstated the largest splitting by 40% in the one metal that we set against photoemission (Yang et al., arXiv:2405.12575)."}, "notes": ["These values belong to the calculated collinear order, which may well not be the real one, and another order would have others.", "The remaining notes are on the crystal's structure and ground state.", "In our tests on five chlorides and bromides, the gap in r²SCAN with a U was up to 1.5 eV too narrow. We have tested no fluoride, whose gap may be several eV too narrow.", "r²SCAN+U can choose the wrong magnetic order, or give one to a crystal that really has none."], "caution": "Some of these results are doubtful; see the notes after them.", "values": {"is_altermagnet": true, "largest_spin_moment_within_a_sphere_μB": 4.08, "wave_type": "d", "mean_splitting_in_the_top_1_eV_of_filled_states_eV": 0.007, "mean_splitting_in_the_bottom_1_eV_of_empty_states_eV": 0.007, "largest_splitting_in_those_filled_states_eV": 0.074, "is_clearly_below_other_sorts_of_order": false, "best_other_order_less_best_altermagnet_meV_per_magnetic_atom": 0.4}, "structure": {"cell": {"a": 7.309, "b": 10.3, "c": 7.69}, "sites": [["Ag", "4a", 0, 0, 0], ["Ag", "4c", 0.25, 0.25, 0.25], ["Mg", "4d", 0.25, 0.25, 0.75], ["Fe", "4b", 0, 0, 0.5], ["F", "4e", 0, 0.25, 0.8387], ["F", "8h", 0, 0.0943, 0.2784], ["F", "16j", 0.1928, 0.1155, 0.5734]], "relaxed_in": "r²SCAN+U (U = 2.5 eV on Fe)", "starting_structure": "a guess, made by putting other elements into another crystal's structure, and relaxing or resizing it with learned potentials"}, "ground_state": {"method": "r²SCAN+U", "program": "dft", "energy_above_hull_meV_per_atom": 2, "magnetic_order": "antiferromagnetic"}, "notes_on_the_results": {"notes": ["In the calculated order, spins are opposed in all of the Fe–Fe pairs at 5.15 Å and in all at 5.30 Å. The real crystal's pattern can be another.", "It is an altermagnet, of d-wave type. No translation or inversion takes one spin's atoms to the other's, but a twofold rotation does. So the two spins' bands are split, with a sign that changes across two surfaces through Γ. Of the orders that were searched, the best that isn't an altermagnet lies within 0.5 meV per Fe of it, which is too close to rank. That compares the best order of each sort on the structure and k-points of the search's rougher runs, and so leaves out what each gains by relaxing. An order that alternates from cell to cell is no altermagnet. For each of the 4 distinct ways to double the cell, the one that is most like this order was also run, with no atom moved from this order's own relaxed structure. The lowest of those, which alternates across the (101) planes, lies within 0.5 meV per Fe of it, which is too close to rank. The energy that is given for the best other order counts the lowest of the doubled cells too.", "The splittings leave out spin–orbit coupling, and are between each band and the same band of the other spin at its k-point. A mean splitting is over a mesh of 251 k-points that is skewed to keep off the planes where symmetry allows no splitting. The largest splitting found in the top 1 eV of the filled states is 0.074 eV, between −0.08 and −0.01 eV from the valence top, at the zone-boundary point k = (0, 0.5, 0.5). Bands are paired in order of energy, which understates a splitting where they cross. Here k is in the reciprocal axes of the conventional cell."]}, "run_times": {"this_property": ["r²SCAN+U single point with band energies (22 atoms, 5×5×5 k-mesh, bands at 125 k-points, spin-polarised): 34 s on 16 vCPUs (AMD EPYC).", "r²SCAN+U single point, 5 runs (spin-polarised): from 14 s (22 atoms, 4×4×4 k-mesh) to 50 s (44 atoms, 32 k-points) on 16 vCPUs (AMD EPYC), summing to 2.6 min.", "Together these used 51 vCPU-minutes."]}}